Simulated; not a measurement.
{"formula": "NdIr2", "space_group": "Fd-3m", "property": "relaxed structure and ground state", "method": {"name": "revPBE+D3", "program": "our DFT code", "in_general": "The crystal is relaxed with density functional theory in our DFT code, a plane-wave PAW code, using revPBE+D3, with spin. That is revPBE, a GGA functional, with the D3(BJ) correction for dispersion forces. DFT starts from a learned potential's guess (PET-MAD or PET-OMat) where that lies near the starting structure, and from the starting structure too where the guess goes far. A few collinear magnetic orders are tried wherever a moment survives, and the relaxation keeps the starting symmetry unless such an order lowers it. All this is at 0 K, for perfectly ordered crystals, without zero-point energy, spin–orbit coupling or a Hubbard U.", "caveats": ["Holding 4f in the core can leave false steps in formation energy against La and Lu, which keep it in the valence. We haven't measured them in revPBE+D3. A frozen 4f shell overstates the lanthanides' contraction. In our r²SCAN tests against measured cells, insulators' volumes were typically 2% too large with Pr or Nd and 1 to 2% too small with Dy to Tm, against 0.5% too large with Y, La or Lu.", "Our PAW files hold the 4f electrons of Nd in the core, as those of a trivalent ion, so its 4f moments and levels are left out unless a method treats that shell by name."]}, "notes": ["Nd is calculated as trivalent, with its 4f electrons held in the core, so their moment and levels are left out. Its PAW file is pslibrary's, regenerated by Quantum ESPRESSO 7.5's atomic code with an added f projector that was set by agreement with VASP.", "Holding 4f in the core can leave false steps in formation energy against La and Lu, which keep it in the valence. We haven't measured them in revPBE+D3. A frozen 4f shell overstates the lanthanides' contraction. In our r²SCAN tests against measured cells, insulators' volumes were typically 2% too large with Pr or Nd and 1 to 2% too small with Dy to Tm, against 0.5% too large with Y, La or Lu."], "structure": {"origin_choice": 2, "cell": {"a": 7.591}, "sites": [["Nd", "8a", 0.125, 0.125, 0.125], ["Ir", "16d", 0.5, 0.5, 0.5]], "relaxed_in": "revPBE+D3", "starting_structure": "a measured one from the Crystallography Open Database", "before_relaxation": {"space_group": "Fd-3m", "origin_choice": 2, "cell": {"a": 7.605}, "sites": [["Nd", "8a", 0.125, 0.125, 0.125], ["Ir", "16d", 0.5, 0.5, 0.5]]}}, "values": {"volume_Å3_per_atom": 18.23, "density_g_per_cm3": 16.05, "formation_energy_eV_per_atom": -0.646, "band_gap_eV": 0.0, "magnetic_order_without_4f_moments": "none"}, "measured": ["Measured at an unlisted temperature: a = 7.605 Å (Lawrence et al., Physical Review B 29, 568, 1984; COD 1538594). The relaxed volume is 0.6% smaller."], "notes_on_the_results": {"notes": ["Relaxed NdIr₂: space group Fd-3m, 6 atoms in the primitive cell, 18.23 Å³ per atom, 16.05 g/cm³", "Neighbours: Nd has 12 Ir at 3.15 Å and 4 Nd at 3.29 Å. Ir has 6 Ir at 2.68 Å and 6 Nd at 3.15 Å [icosahedron].", "Formation energy: −0.646 eV per atom, from double hcp Nd (space group P6_3/mmc) and fcc Ir (space group Fm-3m).", "Magnetism: no moments. No lower state came from starting with parallel spins. Nd's 4f moment is left out, since its 4f electrons are held in the core.", "Band gap (revPBE+D3): none, so it is a metal. The density of states at the Fermi level, averaged over about 0.1 eV, is 0.45 per eV per atom."]}, "run_times": {"this_calculation": ["Our DFT code, revPBE+D3 single point, 5 runs (6 atoms): from 2 s (9×9×9 k-mesh) to 4 s (7×7×7 k-mesh, light settings) on 4 vCPUs (AMD EPYC), summing to 15 s.", "Our DFT code, revPBE+D3 relaxation (6 atoms, 7×7×7 k-mesh, 5 steps): 6 s on 4 vCPUs (AMD EPYC).", "Our DFT code, revPBE+D3 single point with band energies (6 atoms, 432 k-points, bands at 72 k-points): 3 s on 4 vCPUs (AMD EPYC).", "s-dftd3, D3 dispersion energies at several volumes (6 atoms): 1 s on 4 vCPUs (AMD EPYC).", "Together these used 1.7 vCPU-minutes."]}}